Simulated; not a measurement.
{"material": "amorphous W₇₆Zn₂₄", "nominal_atomic_percent": {"W": 76.0, "Zn": 24.0}, "how_its_cells_were_made": "The learned potential PET-MAD-S 1.6 cooled 6 melts of about 100 atoms (starting temperature 2700 to 3200 K) at 23 to 66 K/ps, with its pressure corrected to DFT's, to 45% of their starting temperature, and then to 300 K in a few ps. VASP, in r²SCAN at one k-point, without spin, then relaxed each glass's atoms and volume at 0 K. So fast a quench leaves more disorder than a real glass has, and the composition may really crystallise or unmix.", "cell": "Number 1 of 6. One cell's values scatter about the glass's.", "atoms_in_the_cell": {"W": 76, "Zn": 24}, "structure": {"method": "A learned potential's quench, relaxed in r²SCAN by VASP.", "cubic_cell_side_angstrom": 11.625, "positions_angstrom": {"W": [[10.06, 11.41, 2.68], [2.03, 6.17, 3.93], [9.27, 11.34, 9.77], [3.84, 10.09, 2.68], [1.52, 7.84, 8.01], [2.24, 10.26, 9.73], [6.03, 7.12, 5.88], [4.02, 9.0, 7.21], [5.73, 3.95, 9.79], [11.53, 5.77, 5.92], [9.61, 3.84, 5.77], [5.37, 6.37, 10.9], [3.26, 6.43, 6.46], [7.73, 1.92, 9.74], [0.99, 10.39, 6.93], [4.97, 2.99, 3.49], [5.44, 4.7, 1.33], [4.69, 5.46, 4.23], [7.8, 9.05, 6.17], [3.3, 10.68, 5.29], [2.38, 1.64, 3.68], [6.73, 11.43, 11.21], [10.73, 6.65, 8.87], [2.9, 4.25, 2.4], [6.67, 7.17, 3.36], [2.8, 6.2, 0.49], [9.44, 2.11, 3.74], [10.12, 3.61, 1.47], [7.29, 4.67, 4.83], [11.25, 11.07, 11.43], [1.5, 8.4, 5.4], [11.26, 9.48, 9.13], [5.98, 2.23, 0.41], [1.11, 3.57, 0.53], [8.29, 9.25, 3.06], [3.14, 2.79, 8.19], [1.91, 8.29, 2.34], [4.48, 7.2, 2.06], [0.98, 8.27, 11.12], [10.42, 9.78, 4.74], [5.93, 1.85, 7.76], [10.51, 5.24, 11.11], [0.19, 3.04, 6.91], [7.97, 6.15, 9.79], [0.39, 5.99, 1.61], [6.99, 2.14, 5.21], [8.48, 6.38, 7.23], [1.71, 10.83, 1.18], [10.52, 2.25, 10.7], [0.18, 0.69, 8.54], [6.95, 10.99, 8.41], [9.87, 4.08, 8.59], [11.02, 0.89, 5.38], [2.48, 3.87, 5.49], [7.15, 0.1, 2.39], [4.64, 1.2, 9.97], [10.62, 8.14, 6.68], [6.04, 9.41, 1.33], [9.74, 10.7, 7.19], [3.57, 0.07, 7.89], [0.55, 3.53, 3.7], [3.48, 3.77, 11.04], [8.26, 11.49, 4.98], [9.09, 1.6, 7.4], [8.83, 1.27, 0.72], [7.44, 4.04, 7.55], [10.01, 8.06, 11.15], [5.0, 9.98, 9.81], [5.94, 9.65, 4.32], [7.99, 4.04, 11.44], [1.8, 1.22, 10.71], [0.15, 1.44, 1.71], [1.08, 10.95, 3.87], [11.05, 9.14, 1.78], [0.83, 3.36, 9.48], [8.88, 7.03, 4.77]], "Zn": [[5.01, 0.5, 3.84], [6.41, 8.25, 8.38], [9.54, 6.97, 1.94], [4.19, 1.77, 5.78], [3.47, 7.75, 9.69], [4.22, 11.34, 0.43], [7.39, 2.89, 2.46], [8.82, 8.67, 8.71], [7.37, 6.97, 0.77], [11.31, 7.43, 3.79], [1.46, 5.14, 7.76], [3.56, 8.88, 0.21], [8.0, 5.15, 2.32], [7.31, 8.77, 10.66], [3.51, 5.39, 9.01], [1.86, 1.19, 6.24], [4.98, 4.14, 6.54], [5.76, 11.33, 6.21], [3.29, 1.81, 1.27], [1.29, 5.84, 10.15], [10.19, 5.13, 3.59], [5.7, 6.02, 8.19], [3.91, 8.09, 4.5], [8.78, 10.18, 0.62]]}}, "density": {"method": "The volume that VASP's r²SCAN gave after the learned potential's quench.", "known_error": "Against 31 measured amorphous metals it was 3% high on average, and its root-mean-square error in a change was 9%.", "g_per_cm3": 16.4}, "resistivity": {"method": "Calculated by the Kubo–Greenwood formula, in r²SCAN without spin, by our plane-wave PAW DFT code, at 500 eV on a shifted 3×3×3 mesh. The formula's delta function is broadened to a half-width of 0.1 eV at 1/e of its height. The conductivity is averaged over the axes. The structure is VASP's relaxed one, with no thermal motion, so the temperature enters only by the Fermi function. Spin–orbit coupling, localisation beyond the cell, and a real sample's impurities, voids and surfaces are left out.", "known_error": "It narrowly missed our bar on 93 measured amorphous metals with under 40% of Mn, Fe and Co. It was about 10% low on average, and the root-mean-square error of the logarithm was 26% (32% among films), against 53% for one constant. By a split made afterwards, the 71 that are based on transition metals give 21% against 28%, with 83% of clearly different pairs in the right order, where our bar is 85%. All ten that measure over 300 µΩ cm came out at 0.4 to 0.7 of that. Only one of the 93 held nitrogen, and none was a boride or phosphide of an early transition metal.", "cautions": ["Some of these results are doubtful; see the notes after them."], "at_300_k_microohm_cm": 175.0, "at_other_broadenings_microohm_cm": {"0.05 eV": 191.0, "0.2 eV": 171.0, "0.4 eV": 157.0}, "notes_on_the_results": {"cautions": ["In this cell, Bragg reflections are stronger than in most of our glasses, and such partial order can lower the resistivity.", "Among the checked alloys that were calculated at 100 to 200 µΩ cm, one constant did as well as this method (22%), so a small difference from another such alloy may not be real."]}}, "density_of_states": {"method": "Our sums over the same levels, in r²SCAN without spin, by our plane-wave PAW DFT code, each broadened by exp(−x²/s²) with s = 0.15 eV, and counting both spins.", "known_error": "It wasn't checked against measurements. A measured Sommerfeld coefficient is larger than the bare one, by the electrons' coupling to vibrations and spins.", "at_the_fermi_level_per_ev_and_atom": 0.55}, "run_times": ["r²SCAN ground state and Kubo–Greenwood sums in our DFT code (100 atoms): 287 s on 16 vCPUs (AMD EPYC)."]}